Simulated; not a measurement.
{"formula": "BaMg2FeH8", "space_group": "P-3m1", "property": "electronic permittivity and Born charges", "method": {"name": "HSE06 perturbation theory, with the ions held, on the structure from r²SCAN", "program": "dft", "known_error": "In our tests of HSE06 on 19 crystals without moments, the electronic permittivity was typically 2% from the measured one, and at worst 35% too low."}, "notes": ["The indices and the reflectance, at normal incidence, hold well below the gap and above the vibrations, and the polarisability is by Clausius and Mossotti's relation. A single permittivity is a mean over directions, and the single index and the reflectance follow from the mean electronic permittivity. The principal indices are listed lowest first, and the birefringence is their spread.", "Tensors have x along a and y in the plane of a and b, and a Born tensor is that of the atom at its site's listed position, with a row for each direction of the field. An element's sites are numbered in the structure's order.", "The structure's stability wasn't tested in HSE06.", "The remaining notes are on the crystal's structure and ground state.", "The gap in r²SCAN is typically 20 to 30% too narrow, by our tests."], "structure": {"cell": {"a": 4.533, "c": 6.911}, "sites": [["Ba", "1a", 0, 0, 0], ["Mg", "2d", "1/3", "2/3", 0.389], ["Fe", "1b", 0, 0, 0.5], ["H", "2d", "1/3", "2/3", 0.1125], ["H", "6i", 0.1598, 0.8402, 0.6353]], "relaxed_in": "r²SCAN", "starting_structure": "a calculated one from the Materials Project"}, "values": {"electronic_permittivity": 4.0, "refractive_index": 2.0, "principal_refractive_indices": [1.977, 2.012, 2.012], "birefringence": 0.035, "reflectance_below_the_gap": 0.111, "electronic_polarisability_Å3_per_formula_unit": 14.7, "electronic_permittivity_tensor": [[4.05, 0, 0], [0, 4.05, 0], [0, 0, 3.91]], "born_charges_e": [{"site": "Ba", "mean": 2.45, "tensor": [[2.13, 0, 0], [0, 2.13, 0], [0, 0, 3.08]]}, {"site": "Mg", "mean": 1.97, "tensor": [[2.17, 0, 0], [0, 2.17, 0], [0, 0, 1.59]]}, {"site": "Fe", "mean": -2.29, "tensor": [[-2.43, 0, 0], [0, -2.43, 0], [0, 0, -2.02]]}, {"site": "H1", "mean": -1.02, "tensor": [[-1.0, 0, 0], [0, -1.0, 0], [0, 0, -1.07]]}, {"site": "H2", "mean": -0.34, "tensor": [[-0.46, 0.21, -0.3], [0.21, -0.22, 0.18], [-0.21, 0.12, -0.35]]}]}, "ground_state": {"method": "r²SCAN", "program": "dft", "energy_above_hull_meV_per_atom": 0, "magnetic_order": "none"}, "run_times": {"this_property": ["HSE06 single point (12 atoms, 36 k-points): 7 s on 16 vCPUs (AMD EPYC).", "HSE06 DFPT permittivity and Born charges with their ground state (12 atoms, 36 k-points, further k-points of its own for the field's response): 23 s on 16 vCPUs (AMD EPYC).", "Together these used 8.0 vCPU-minutes."]}}